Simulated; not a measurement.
{"formula": "HgC4N2H4Cl2", "space_group": "C2/m", "property": "infrared spectrum", "method": {"name": "r²SCAN+rVV10, from the harmonic vibrations at Γ and the Born charges, with the response to a field in r²SCAN", "program": "dft", "known_error": "In our tests of r²SCAN on 200 measured infrared and Raman lines of 41 crystals, half of the frequencies were within 1.6% and nine in ten within 7%, soft ones worst, but no intensity was compared with a measurement."}, "notes": ["By symmetry, the optical modes are 9Ag + 9Bg, seen in Raman spectra alone; and 8Au + 10Bu, seen in infrared spectra alone.", "Only a few kinds of bond are examined in naming a mode's motion, so it may also stretch others.", "The lines are at their harmonic, transverse frequencies. Stability away from Γ wasn't calculated. Intensities are areas, averaged over directions and for a mole of the formula as it's written. A relative one has the largest as 100, and is null where symmetry forbids the line. Brackets give the direction of the field that is absorbed. Only the main shares of the kinetic energy are given.", "Harmonic stretches of bonds to H lie several per cent above the real ones.", "The values leave out spin–orbit coupling.", "The remaining notes are on the crystal's structure and ground state.", "The gap in r²SCAN+rVV10 is typically 20 to 30% too narrow, by our tests."], "caution": "The crystal's structure or ground state is in some doubt; see the notes after the results.", "values": {"infrared_active_lines": 18, "strongest_line_cm-1": 1436, "its_intensity_km_per_mol": 295, "total_intensity_km_per_mol": 1254, "highest_polar_longitudinal_frequency_cm-1": 3187, "lines": [{"frequency_cm-1": 59, "symmetry": "Bu (⊥ b)", "relative_intensity": 7, "raman_active": false, "kinetic_energy": "C 40%, Hg 33%, N 21%", "motion": "shifts C₄H₄N₂ groups"}, {"frequency_cm-1": 79, "symmetry": "Ag", "relative_intensity": null, "raman_active": true, "kinetic_energy": "Cl 90%", "motion": "stretches Hg–Cl"}, {"frequency_cm-1": 96, "symmetry": "Au (∥ b)", "relative_intensity": 28, "raman_active": false, "kinetic_energy": "Cl 68%, Hg 31%"}, {"frequency_cm-1": 100, "symmetry": "Bg", "relative_intensity": null, "raman_active": true, "kinetic_energy": "Cl 98%"}, {"frequency_cm-1": 111, "symmetry": "Bu (⊥ b)", "relative_intensity": 2, "raman_active": false, "kinetic_energy": "C 42%, Hg 29%, N 23%", "motion": "shifts C₄H₄N₂ groups"}, {"frequency_cm-1": 115, "symmetry": "Ag", "relative_intensity": null, "raman_active": true, "kinetic_energy": "C 71%, H 18%", "motion": "turns C₄H₄N₂ groups"}, {"frequency_cm-1": 143, "symmetry": "Bg", "relative_intensity": null, "raman_active": true, "kinetic_energy": "N 63%, C 29%", "motion": "turns C₄H₄N₂ groups"}, {"frequency_cm-1": 154, "symmetry": "Bu (⊥ b)", "relative_intensity": 55, "raman_active": false, "kinetic_energy": "Cl 76%", "motion": "stretches Hg–Cl"}, {"frequency_cm-1": 184, "symmetry": "Bg", "relative_intensity": null, "raman_active": true, "kinetic_energy": "C 52%, N 33%", "motion": "turns C₄H₄N₂ groups"}, {"frequency_cm-1": 185, "symmetry": "Bu (⊥ b)", "relative_intensity": 49, "raman_active": false, "kinetic_energy": "Cl 80%", "motion": "stretches Hg–Cl"}, {"frequency_cm-1": 194, "symmetry": "Ag", "relative_intensity": null, "raman_active": true, "kinetic_energy": "Cl 100%", "motion": "stretches Hg–Cl"}, {"frequency_cm-1": 194, "symmetry": "Au (∥ b)", "relative_intensity": 3, "raman_active": false, "kinetic_energy": "C 48%, N 24%", "motion": "shifts C₄H₄N₂ groups"}, {"frequency_cm-1": 354, "symmetry": "Au (∥ b)", "relative_intensity": 0, "raman_active": false, "kinetic_energy": "C 63%, H 37%", "motion": "bends C₄H₄N₂ groups"}, {"frequency_cm-1": 440, "symmetry": "Bu (⊥ b)", "relative_intensity": 26, "raman_active": false, "kinetic_energy": "N 67%, C 25%", "motion": "bends C₄H₄N₂ groups"}, {"frequency_cm-1": 651, "symmetry": "Ag", "relative_intensity": null, "raman_active": true, "kinetic_energy": "N 62%, C 33%", "motion": "bends C₄H₄N₂ groups"}, {"frequency_cm-1": 710, "symmetry": "Bg", "relative_intensity": null, "raman_active": true, "kinetic_energy": "C 85%", "motion": "bends C₄H₄N₂ groups"}, {"frequency_cm-1": 765, "symmetry": "Bg", "relative_intensity": null, "raman_active": true, "kinetic_energy": "C 47%, N 35%, H 17%", "motion": "bends C₄H₄N₂ groups"}, {"frequency_cm-1": 821, "symmetry": "Bu (⊥ b)", "relative_intensity": 18, "raman_active": false, "kinetic_energy": "H 86%", "motion": "bends C₄H₄N₂ groups"}, {"frequency_cm-1": 943, "symmetry": "Ag", "relative_intensity": null, "raman_active": true, "kinetic_energy": "H 79%, C 21%", "motion": "bends C₄H₄N₂ groups"}, {"frequency_cm-1": 1006, "symmetry": "Au (∥ b)", "relative_intensity": 2, "raman_active": false, "kinetic_energy": "H 62%, C 37%", "motion": "bends C₄H₄N₂ groups"}, {"frequency_cm-1": 1006, "symmetry": "Bg", "relative_intensity": null, "raman_active": true, "kinetic_energy": "H 76%, C 24%", "motion": "bends C₄H₄N₂ groups"}, {"frequency_cm-1": 1049, "symmetry": "Ag", "relative_intensity": null, "raman_active": true, "kinetic_energy": "C 63%, N 27%", "motion": "stretches C–C"}, {"frequency_cm-1": 1053, "symmetry": "Au (∥ b)", "relative_intensity": 28, "raman_active": false, "kinetic_energy": "N 55%, C 32%", "motion": "bends C₄H₄N₂ groups"}, {"frequency_cm-1": 1105, "symmetry": "Bu (⊥ b)", "relative_intensity": 2, "raman_active": false, "kinetic_energy": "H 56%, C 36%"}, {"frequency_cm-1": 1143, "symmetry": "Au (∥ b)", "relative_intensity": 38, "raman_active": false, "kinetic_energy": "C 53%, H 45%", "motion": "bends C₄H₄N₂ groups"}, {"frequency_cm-1": 1229, "symmetry": "Ag", "relative_intensity": null, "raman_active": true, "kinetic_energy": "H 81%, C 18%", "motion": "bends C₄H₄N₂ groups"}, {"frequency_cm-1": 1265, "symmetry": "Bu (⊥ b)", "relative_intensity": 25, "raman_active": false, "kinetic_energy": "C 58%, N 42%", "motion": "stretches C–N antisymmetrically"}, {"frequency_cm-1": 1352, "symmetry": "Bg", "relative_intensity": null, "raman_active": true, "kinetic_energy": "H 83%", "motion": "bends C₄H₄N₂ groups"}, {"frequency_cm-1": 1436, "symmetry": "Bu (⊥ b)", "relative_intensity": 100, "raman_active": false, "kinetic_energy": "H 48%, C 37%, N 16%"}, {"frequency_cm-1": 1500, "symmetry": "Au (∥ b)", "relative_intensity": 1, "raman_active": false, "kinetic_energy": "H 46%, C 44%"}, {"frequency_cm-1": 1566, "symmetry": "Bg", "relative_intensity": null, "raman_active": true, "kinetic_energy": "C 51%, N 46%", "motion": "stretches C–N antisymmetrically"}, {"frequency_cm-1": 1619, "symmetry": "Ag", "relative_intensity": null, "raman_active": true, "kinetic_energy": "C 77%"}, {"frequency_cm-1": 3177, "symmetry": "Bg", "relative_intensity": null, "raman_active": true, "kinetic_energy": "H 92%", "motion": "stretches C–H"}, {"frequency_cm-1": 3179, "symmetry": "Au (∥ b)", "relative_intensity": 32, "raman_active": false, "kinetic_energy": "H 92%", "motion": "stretches C–H"}, {"frequency_cm-1": 3187, "symmetry": "Bu (⊥ b)", "relative_intensity": 9, "raman_active": false, "kinetic_energy": "H 91%", "motion": "stretches C–H"}, {"frequency_cm-1": 3188, "symmetry": "Ag", "relative_intensity": null, "raman_active": true, "kinetic_energy": "H 91%", "motion": "stretches C–H"}]}, "structure": {"cell": {"a": 11.702, "b": 7.568, "c": 3.786, "beta": 94.99}, "sites": [["Hg", "2a", 0, 0, 0], ["C", "8j", 0.0904, 0.4083, 0.9047], ["N", "4g", 0, 0.3185, 0], ["H", "8j", 0.1629, 0.3335, 0.8249], ["Cl", "4i", 0.1631, 0, 0.5436]], "relaxed_in": "r²SCAN+rVV10", "starting_structure": "a measured one from the Crystallography Open Database"}, "ground_state": {"method": "r²SCAN+rVV10", "program": "dft", "energy_above_hull_meV_per_atom": 259, "magnetic_order": "none"}, "notes_on_the_results": {"notes": ["The Born charges, as means over directions and each element's atoms, are 2.64 for Hg, 0.03 for C, −0.46 for N, 0.18 for H and −1.29 for Cl. A line's dipole needn't follow from the mean Born charges, since their principal values run from −0.30 to 0.26 for C, from −0.83 to −0.01 for N and from −1.57 to −0.86 for Cl.", "The remaining notes are on the crystal's structure and ground state.", "Its volume ends 6% smaller than in the measured structure from which it began. The calculation leaves out thermal and zero-point expansion.", "Learned potentials relaxed some other structures of this formula and put them higher, and DFT didn't calculate them, so one may still be lower."]}, "run_times": {"this_property": ["r²SCAN+rVV10 finite-difference Γ-point phonons with their ground state (13 atoms, 96 k-points): 61 s on 16 vCPUs (AMD EPYC).", "r²SCAN DFPT permittivity and Born charges with their ground state (13 atoms, 96 k-points, further k-points of its own for the field's response): 8 s on 16 vCPUs (AMD EPYC).", "Together these used 18 vCPU-minutes."]}}